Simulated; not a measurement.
{"series": "Responses to fields and strains: AlN with 8 Mg on cation sites and 8 X on cation sites, in a cell of 48 formula units, as a film at -2% strain", "what_changes": "the element X", "about": "These values are gathered from the members' own records, and the series may have further members that aren't given here. A pair of members is compared in the methods that have both. The methods disagree on it if two put it in opposite orders, each by more than any stated margin, and it's otherwise too close to tell if one is within that margin. Signs are counted likewise. A percentage is null where the mean size is within the margin. Agreement between methods doesn't show that they're right.", "quantities": [{"quantity": "the wurtzite phase's static permittivity along c", "methods_and_checks": ["DFT, for one domain at 0 K, from structures that the learned potential PET-MAD proposed. Each functional has its own relaxations. Against measurements, the static permittivity of stress-free cells in r²SCAN+rVV10 had errors of −35 to +15% (9 values) in AlN and its alloys."], "members": [{"member": "Ti", "r²SCAN+rVV10": 10.88, "r²SCAN": 10.92, "PBEsol": 11.72, "LDA": 11.47}, {"member": "Zr", "r²SCAN+rVV10": 11.88, "r²SCAN": 11.88, "PBEsol": 12.69, "LDA": 12.52}, {"member": "Hf", "r²SCAN+rVV10": 10.98, "r²SCAN": 10.96, "PBEsol": 11.69, "LDA": 11.55}, {"member": "Si", "r²SCAN+rVV10": 9.07, "r²SCAN": 9.11, "PBEsol": 9.71, "LDA": 9.44}], "agreement": {"margin": 0.05, "all methods": {"on_each_member's_sign": {"agree": 4, "disagree": 0}, "on_each_pair's_order": {"agree": 5, "disagree": 0, "too_close_to_tell": 1}}, "r²SCAN against r²SCAN+rVV10": {"on_each_member's_sign": {"agree": 4, "disagree": 0}, "on_each_pair's_order": {"agree": 5, "disagree": 0, "too_close_to_tell": 1}, "mean_difference": 0.015, "mean_absolute_difference_as_percent_of_the_mean_size": 0.2, "mean_absolute_difference_in_changes_between_members_as_percent_of_their_mean_size": 2.6}, "PBEsol against r²SCAN+rVV10": {"on_each_member's_sign": {"agree": 4, "disagree": 0}, "on_each_pair's_order": {"agree": 5, "disagree": 0, "too_close_to_tell": 1}, "mean_difference": 0.75, "mean_absolute_difference_as_percent_of_the_mean_size": 7.0, "mean_absolute_difference_in_changes_between_members_as_percent_of_their_mean_size": 8.2}, "LDA against r²SCAN+rVV10": {"on_each_member's_sign": {"agree": 4, "disagree": 0}, "on_each_pair's_order": {"agree": 6, "disagree": 0}, "mean_difference": 0.542, "mean_absolute_difference_as_percent_of_the_mean_size": 5.1, "mean_absolute_difference_in_changes_between_members_as_percent_of_their_mean_size": 9.7}}}, {"quantity": "the wurtzite phase's e33, in C/m²", "methods_and_checks": ["DFT, for one domain at 0 K, from structures that the learned potential PET-MAD proposed. Each functional has its own relaxations. Against measurements, the constants e of stress-free cells in r²SCAN+rVV10 had errors of −13 to +24% (14 values) in AlN and its alloys."], "members": [{"member": "Ti", "r²SCAN+rVV10": 1.34, "r²SCAN": 1.28, "PBEsol": 1.4, "LDA": 1.5}, {"member": "Zr", "r²SCAN+rVV10": 1.8, "r²SCAN": 1.74, "PBEsol": 1.89, "LDA": 1.99}, {"member": "Hf", "r²SCAN+rVV10": 1.77, "r²SCAN": 1.69, "PBEsol": 1.81, "LDA": 1.94}, {"member": "Si", "r²SCAN+rVV10": 1.09, "r²SCAN": 1.04, "PBEsol": 1.15, "LDA": 1.22}], "agreement": {"margin": 0.015, "all methods": {"on_each_member's_sign": {"agree": 4, "disagree": 0}, "on_each_pair's_order": {"agree": 6, "disagree": 0}}, "r²SCAN against r²SCAN+rVV10": {"on_each_member's_sign": {"agree": 4, "disagree": 0}, "on_each_pair's_order": {"agree": 6, "disagree": 0}, "mean_difference": -0.0625, "mean_absolute_difference_as_percent_of_the_mean_size": 4.2, "mean_absolute_difference_in_changes_between_members_as_percent_of_their_mean_size": 3.5}, "PBEsol against r²SCAN+rVV10": {"on_each_member's_sign": {"agree": 4, "disagree": 0}, "on_each_pair's_order": {"agree": 6, "disagree": 0}, "mean_difference": 0.0625, "mean_absolute_difference_as_percent_of_the_mean_size": 4.2, "mean_absolute_difference_in_changes_between_members_as_percent_of_their_mean_size": 5.9}, "LDA against r²SCAN+rVV10": {"on_each_member's_sign": {"agree": 4, "disagree": 0}, "on_each_pair's_order": {"agree": 6, "disagree": 0}, "mean_difference": 0.162, "mean_absolute_difference_as_percent_of_the_mean_size": 10.8, "mean_absolute_difference_in_changes_between_members_as_percent_of_their_mean_size": 7.4}}}, {"quantity": "the wurtzite phase's d33 with its plane clamped, in pm/V", "methods_and_checks": ["DFT, for one domain at 0 K, from structures that the learned potential PET-MAD proposed. Each functional has its own relaxations. Against measurements, the constants d of stress-free cells in r²SCAN+rVV10 had errors of −22 to +28% (9 values) in AlN and its alloys."], "members": [{"member": "Ti", "r²SCAN+rVV10": 4.19, "r²SCAN": 4.0, "PBEsol": 4.75, "LDA": 4.9}, {"member": "Zr", "r²SCAN+rVV10": 6.36, "r²SCAN": 6.12, "PBEsol": 7.28, "LDA": 7.35}, {"member": "Hf", "r²SCAN+rVV10": 6.22, "r²SCAN": 5.9, "PBEsol": 6.89, "LDA": 7.13}, {"member": "Si", "r²SCAN+rVV10": 2.71, "r²SCAN": 2.61, "PBEsol": 3.07, "LDA": 3.1}], "agreement": {"margin": 0.05, "all methods": {"on_each_member's_sign": {"agree": 4, "disagree": 0}, "on_each_pair's_order": {"agree": 6, "disagree": 0}}, "r²SCAN against r²SCAN+rVV10": {"on_each_member's_sign": {"agree": 4, "disagree": 0}, "on_each_pair's_order": {"agree": 6, "disagree": 0}, "mean_difference": -0.213, "mean_absolute_difference_as_percent_of_the_mean_size": 4.4, "mean_absolute_difference_in_changes_between_members_as_percent_of_their_mean_size": 5.5}, "PBEsol against r²SCAN+rVV10": {"on_each_member's_sign": {"agree": 4, "disagree": 0}, "on_each_pair's_order": {"agree": 6, "disagree": 0}, "mean_difference": 0.627, "mean_absolute_difference_as_percent_of_the_mean_size": 12.9, "mean_absolute_difference_in_changes_between_members_as_percent_of_their_mean_size": 13.8}, "LDA against r²SCAN+rVV10": {"on_each_member's_sign": {"agree": 4, "disagree": 0}, "on_each_pair's_order": {"agree": 6, "disagree": 0}, "mean_difference": 0.75, "mean_absolute_difference_as_percent_of_the_mean_size": 15.4, "mean_absolute_difference_in_changes_between_members_as_percent_of_their_mean_size": 15.4}}}, {"quantity": "the wurtzite phase's thickness coupling kt², in %", "methods_and_checks": ["DFT, for one domain at 0 K, from structures that the learned potential PET-MAD proposed. Each functional has its own relaxations. Against measurements, the coupling of stress-free cells in r²SCAN+rVV10 had errors of −4 to +94% (7 values) in AlN and its alloys."], "members": [{"member": "Ti", "r²SCAN+rVV10": 5.5, "r²SCAN": 5.0, "PBEsol": 6.0, "LDA": 6.7}, {"member": "Zr", "r²SCAN+rVV10": 9.8, "r²SCAN": 9.2, "PBEsol": 10.9, "LDA": 11.6}, {"member": "Hf", "r²SCAN+rVV10": 10.2, "r²SCAN": 9.3, "PBEsol": 10.7, "LDA": 11.9}, {"member": "Si", "r²SCAN+rVV10": 3.6, "r²SCAN": 3.3, "PBEsol": 3.9, "LDA": 4.3}], "agreement": {"margin": 0.15, "all methods": {"on_each_member's_sign": {"agree": 4, "disagree": 0}, "on_each_pair's_order": {"agree": 5, "disagree": 1}}, "r²SCAN against r²SCAN+rVV10": {"on_each_member's_sign": {"agree": 4, "disagree": 0}, "on_each_pair's_order": {"agree": 5, "disagree": 0, "too_close_to_tell": 1}, "mean_difference": -0.575, "mean_absolute_difference_as_percent_of_the_mean_size": 7.9, "mean_absolute_difference_in_changes_between_members_as_percent_of_their_mean_size": 7.9}, "PBEsol against r²SCAN+rVV10": {"on_each_member's_sign": {"agree": 4, "disagree": 0}, "on_each_pair's_order": {"agree": 5, "disagree": 1}, "mean_difference": 0.6, "mean_absolute_difference_as_percent_of_the_mean_size": 8.2, "mean_absolute_difference_in_changes_between_members_as_percent_of_their_mean_size": 10.0}, "LDA against r²SCAN+rVV10": {"on_each_member's_sign": {"agree": 4, "disagree": 0}, "on_each_pair's_order": {"agree": 6, "disagree": 0}, "mean_difference": 1.35, "mean_absolute_difference_as_percent_of_the_mean_size": 18.6, "mean_absolute_difference_in_changes_between_members_as_percent_of_their_mean_size": 15.8}}}, {"quantity": "the wurtzite phase's C33, in GPa", "methods_and_checks": ["DFT, for one domain at 0 K, from structures that the learned potential PET-MAD proposed. Each functional has its own relaxations. Against measurements, the stiffness of stress-free cells in r²SCAN+rVV10 had errors of −16 to +14% (19 values) in AlN and its alloys."], "members": [{"member": "Ti", "r²SCAN+rVV10": 319.0, "r²SCAN": 319.0, "PBEsol": 294.0, "LDA": 305.0}, {"member": "Zr", "r²SCAN+rVV10": 284.0, "r²SCAN": 284.0, "PBEsol": 259.0, "LDA": 270.0}, {"member": "Hf", "r²SCAN+rVV10": 285.0, "r²SCAN": 286.0, "PBEsol": 262.0, "LDA": 272.0}, {"member": "Si", "r²SCAN+rVV10": 402.0, "r²SCAN": 400.0, "PBEsol": 373.0, "LDA": 392.0}], "agreement": {"margin": 1.5, "all methods": {"on_each_member's_sign": {"agree": 4, "disagree": 0}, "on_each_pair's_order": {"agree": 5, "disagree": 0, "too_close_to_tell": 1}}, "r²SCAN against r²SCAN+rVV10": {"on_each_member's_sign": {"agree": 4, "disagree": 0}, "on_each_pair's_order": {"agree": 5, "disagree": 0, "too_close_to_tell": 1}, "mean_difference": -0.25, "mean_absolute_difference_as_percent_of_the_mean_size": 0.2, "mean_absolute_difference_in_changes_between_members_as_percent_of_their_mean_size": 2.3}, "PBEsol against r²SCAN+rVV10": {"on_each_member's_sign": {"agree": 4, "disagree": 0}, "on_each_pair's_order": {"agree": 5, "disagree": 0, "too_close_to_tell": 1}, "mean_difference": -25.5, "mean_absolute_difference_as_percent_of_the_mean_size": 7.9, "mean_absolute_difference_in_changes_between_members_as_percent_of_their_mean_size": 4.6}, "LDA against r²SCAN+rVV10": {"on_each_member's_sign": {"agree": 4, "disagree": 0}, "on_each_pair's_order": {"agree": 5, "disagree": 0, "too_close_to_tell": 1}, "mean_difference": -12.8, "mean_absolute_difference_as_percent_of_the_mean_size": 4.0, "mean_absolute_difference_in_changes_between_members_as_percent_of_their_mean_size": 3.4}}}]}